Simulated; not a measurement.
{"material": "amorphous Si₆₅Na₃₅ oxide", "nominal_atomic_percent": {"Na": 14.14, "O": 59.6, "Si": 26.26}, "how_its_cells_were_made": "The learned potential PET-MAD-S 1.6 cooled 6 melts of about 99 atoms (starting temperature 3800 to 4200 K) at 84 to 93 K/ps, with its pressure corrected to DFT's, to 45% of their starting temperature, and then to 300 K in a few ps. VASP, in r²SCAN+rVV10 without spin, then relaxed each glass's atoms and volume at 0 K. Springs kept the hot anions from pairing. So fast a quench leaves more disorder than a real glass has, and the composition may really crystallise or unmix.", "cell": "Number 2 of 6. One cell's values scatter about the glass's.", "atoms_in_the_cell": {"Na": 14, "O": 59, "Si": 26}, "structure": {"method": "A learned potential's quench, last relaxed in r²SCAN+rVV10 by our DFT code.", "cubic_cell_side_angstrom": 11.208, "positions_angstrom": {"Na": [[10.0, 2.84, 9.32], [3.09, 7.15, 6.95], [0.03, 8.06, 7.04], [8.06, 2.43, 5.48], [3.47, 0.85, 8.11], [1.43, 4.24, 5.38], [2.02, 5.77, 0.75], [9.83, 2.62, 1.25], [5.99, 9.53, 9.41], [9.2, 4.65, 3.79], [1.33, 4.74, 8.61], [10.01, 5.27, 6.93], [0.29, 11.02, 9.27], [1.49, 10.41, 6.3]], "O": [[8.5, 0.15, 5.83], [9.58, 9.61, 1.65], [10.92, 6.56, 8.57], [7.49, 0.11, 3.41], [3.36, 8.54, 2.75], [6.36, 10.08, 5.42], [3.89, 11.13, 5.42], [2.38, 2.84, 1.3], [1.63, 6.44, 2.96], [10.58, 10.87, 3.75], [10.85, 8.19, 3.37], [9.45, 2.24, 3.73], [10.54, 10.07, 7.07], [5.86, 8.15, 3.41], [1.76, 7.83, 4.87], [2.43, 0.22, 1.46], [5.09, 2.6, 10.82], [7.17, 5.99, 7.95], [9.0, 4.77, 1.59], [3.94, 8.14, 9.85], [4.36, 2.96, 8.3], [4.16, 6.27, 0.63], [1.99, 8.77, 8.08], [0.21, 3.51, 7.13], [4.9, 10.36, 7.71], [8.03, 9.82, 10.8], [5.45, 1.56, 4.01], [2.21, 10.03, 10.42], [1.45, 7.48, 10.37], [3.04, 4.9, 6.95], [5.25, 8.69, 0.83], [8.16, 4.64, 5.86], [6.87, 0.78, 10.13], [8.64, 9.19, 4.22], [5.04, 10.54, 2.68], [8.14, 5.36, 10.31], [5.56, 4.83, 9.6], [6.25, 1.28, 1.45], [8.5, 7.38, 0.76], [4.5, 8.52, 5.74], [0.48, 1.67, 2.6], [1.36, 1.06, 7.61], [2.86, 1.64, 3.64], [9.57, 0.89, 10.47], [8.34, 10.81, 8.42], [9.94, 1.45, 7.43], [2.36, 1.4, 10.33], [4.03, 6.5, 4.31], [2.99, 4.01, 10.23], [5.65, 4.33, 6.48], [10.28, 8.58, 10.41], [4.51, 0.05, 10.97], [3.8, 2.57, 5.84], [0.34, 1.57, 5.26], [6.43, 6.65, 5.55], [10.99, 5.94, 4.94], [0.49, 3.36, 10.62], [6.23, 7.22, 10.17], [10.59, 6.09, 11.17]], "Si": [[7.76, 10.44, 4.74], [9.03, 5.83, 0.45], [9.38, 11.12, 7.2], [11.07, 7.16, 10.03], [4.52, 3.65, 9.76], [2.04, 1.58, 2.27], [5.3, 7.45, 4.77], [2.4, 8.6, 9.59], [5.7, 1.17, 11.15], [1.95, 2.9, 10.91], [8.33, 0.04, 10.01], [0.25, 1.94, 6.89], [6.06, 0.57, 2.87], [0.49, 7.02, 4.07], [4.93, 10.06, 6.19], [6.9, 5.36, 6.45], [4.9, 8.96, 2.37], [9.09, 8.82, 0.32], [6.82, 5.85, 9.52], [9.91, 9.49, 3.22], [2.81, 7.34, 3.66], [4.0, 1.41, 4.75], [4.17, 3.79, 6.88], [4.83, 7.42, 11.05], [10.7, 1.31, 3.89], [2.89, 0.08, 11.13]]}}, "density": {"method": "The volume that VASP's r²SCAN+rVV10 gave after the learned potential's quench.", "known_error": "It was 4% from the measured density (root mean square) in 45 oxide glasses and dense films.", "g_per_cm3": 2.35}, "thermal_conductivity": {"method": "Calculated by the harmonic theory of Allen and Feldman, in r²SCAN+rVV10 without spin, by our plane-wave PAW DFT code. That relaxed the cell's atoms again at its volume, to 0.003 eV/Å, and found its force constants by perturbation theory, at 500 eV and Γ. They were interpolated to 4×4×4 wavevectors, with the long-ranged forces of the Born charges. A mode's diffusivity sums its couplings to the others by the heat flux, and we gave that sum's delta function a Gaussian's standard deviation of 1.3 meV, which is four spacings of the lower half of the modes. The modes have Bose–Einstein statistics, and the structure is frozen at every temperature. Anharmonicity, the long free paths of sound waves, any electrons' heat and a film's interfaces are left out.", "known_error": "It usually reads low, and it failed its check on films. For about 55 bulk oxide glasses at room temperature, it gave a median 0.8 of the measured value, and 0.65 to 1.1 for eight in ten. About a quarter of those were measured as diffusivities, which we multiplied by our own heat capacities. For 19 oxide and nitride films the median was 0.8 too, but that range was 0.5 to 1.6, and it predicted the changes between one laboratory's films no better than assuming none. In–Zn and In–Ga–Zn oxides read 0.45 to 0.75, and no oxide of Hf or Zr could be checked. Other temperatures are nearly unchecked, and the cold values can be much lower still, as Si₃N₄'s was at 100 K.", "at_300_k_w_per_m_k": 0.827, "along_x_y_and_z_at_300_k_w_per_m_k": [0.797, 0.745, 0.938], "by_temperature_w_per_m_k": {"100 K": 0.459, "150 K": 0.607, "200 K": 0.705, "250 K": 0.775, "300 K": 0.827, "400 K": 0.898, "500 K": 0.943, "600 K": 0.973}}, "dielectric_response": {"method": "Perturbation theory in r²SCAN+rVV10 by our DFT code, on a shifted 2×2×2 mesh, with the ions' part from the harmonic modes at Γ. One soft mode can dominate that part in a cell.", "known_error": "These weren't themselves checked against measurements. In 356 oxide cells both constants were a median 2% above those of a method in VASP, whose static constant erred by about 25% against measured oxides. That one was 1.6 to 1.8 times too high for five of nine films with much La or Zr, and only 0.4 to 0.6 of the four highest measured constants, those of Nb₂O₅, SrTa₂O₆, LaLuO₃ and a bismuth borate.", "electronic_dielectric_constant": 2.21, "static_dielectric_constant": 5.89, "mean_born_charges_e": {"Na": 1.07, "O": -1.6, "Si": 3.05}}, "run_times": ["r²SCAN+rVV10 relaxation, perturbation theory with a field and Allen–Feldman sums in our DFT code (99 atoms): 432 s on 16 vCPUs (AMD EPYC)."]}